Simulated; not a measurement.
{"formula": "Fe2TiO5", "space_group": "C2/c", "property": "relaxed structure and formation energy", "method": {"name": "r²SCAN+U (U = 2.5 eV on Fe and 1.4 eV on Ti)", "program": "dft", "known_error": "On oxides and halides with a U in our tests, it missed measured formation enthalpies by 0.03 eV per atom and volumes by 1% on average. Its competing phases and elements may have used one too. Put on one zero, their energies agreed within 0.13 meV per atom in nine of ten, but about one magnetic run in fifty ended in another state."}, "notes": ["A learned potential took the relaxation's first steps, and DFT finished it. No distortion of lower symmetry was looked for, except any that an order of spins or orbitals brings, so the crystal may be unstable against one.", "The hull is built from a list of measured and predicted phases of these elements, in the same method. Most of those were relaxed by a learned potential and then loosely by DFT, which in a few left the potential's cell as it was.", "The energies of the metals with a U, and of O₂, F₂ and Cl₂, each have a shift that is fitted to measured formation enthalpies.", "A label such as O1 counts that element's sites, in the structure's order.", "The formation energy is relative to Fe's fitted energy, Ti's fitted energy and O₂'s fitted energy.", "A real form can lie above another if it is made at high pressure or temperature. DFT can also misrank two forms, as r²SCAN puts rutile above anatase, and hcp Co above bcc.", "Its gap is called direct or indirect in the zone of the magnetic cell, which is twice as large as the crystal's primitive cell and folds its bands.", "In our tests on oxides, the gap in r²SCAN with a U missed measured ones by 0.5 eV on average, and was about as often too wide as too narrow.", "r²SCAN+U can choose the wrong magnetic order, or give one to a crystal that really has none."], "values": {"formation_energy_eV_per_atom": -2.27, "energy_above_hull_meV_per_atom": 32, "band_gap_eV": 2.49, "gap_is_direct": false, "least_direct_gap_eV": 2.52, "density_g_per_cm3": 4.74, "volume_Å3_per_atom": 10.49, "magnetic_order": "antiferromagnetic", "kind_of_order_is_decided_in_this_method": true, "net_moment_μB_per_formula_unit": 0.0, "dimensions_of_bonding": 3, "is_polar": false, "nearest_neighbours_Å": {"Fe–O": 1.89, "Ti–O": 1.95}, "neighbours": {"Fe": "6 O at 1.89 to 2.26 Å [FeO₆ octahedron, uneven bonds, angles 75 to 108°]", "Ti": "6 O (2 at 1.95, 2 at 1.96 and 2 at 2.00 Å) [TiO₆ octahedron, angles 84 to 96°]", "O1": "2 Ti at 2.00 Å and 2 Fe at 2.15 Å", "O2": "1 Ti at 1.96 Å and 3 Fe (1 at 2.00, 1 at 2.03 and 1 at 2.26 Å)", "O3": "2 Fe at 1.89 and 1.93 Å and 1 Ti at 1.95 Å"}, "shortest_distances_of_other_pairs_Å": {"Fe–Fe": 2.87, "Fe–Ti": 3.01, "Ti–Ti": 3.53}, "lowest_mixture_of_other_formulas": [{"formula": "Fe2O3", "space_group": "R-3c", "share_of_atoms": 0.625, "formation_energy_eV_per_atom": -1.703, "structure_is_from": "the Materials Project"}, {"formula": "TiO2", "space_group": "I4_1/amd", "share_of_atoms": 0.375, "formation_energy_eV_per_atom": -3.301, "structure_is_from": "the Materials Project"}], "energy_above_that_mixture_meV_per_atom": 32}, "measured": ["Measured on Fe2TiO5 (Cmcm): band gap 2.18 eV.", "Measured on Fe2TiO5 (Cmcm): band gap 2.2 eV.", "Measured on Fe2TiO5 (pseudobrookite, Cmcm): band gap 2.3 eV (single crystal, approximate value).", "Measured: density 4.81 g/cm³ (monoclinic, V3O5 type, single crystal, directly measured density, not X-ray).", "Measured on Fe2TiO5 (pseudobrookite, Cmcm): formation enthalpy -2.2717 eV/atom (298 K).", "Measured on Fe2TiO5 (pseudobrookite, Cmcm): formation enthalpy -1753.5 kJ/mol (298 K).", "Measured on Fe2TiO5 (pseudobrookite, Cmcm): formation enthalpy -1753.5 kJ/mol, or -2.2717 eV/atom (298 K).", "Measured on TiFe2O5 (alloy, Cmcm): smallest direct gap 2.16 eV (diffuse reflectance).", "Measured: volume 10.43 Å³/atom (diffraction)."], "structure": {"cell": {"a": 10.143, "b": 5.028, "c": 7.053, "beta": 111.07}, "sites": [["Fe", "8f", 0.1353, 0.4954, 0.2282], ["Ti", "4a", 0, 0, 0], ["O", "4e", 0, 0.8135, 0.25], ["O", "8f", 0.0823, 0.3333, 0.4505], ["O", "8f", 0.1849, 0.1523, 0.1503]], "relaxed_in": "r²SCAN+U (U = 2.5 eV on Fe and 1.4 eV on Ti)", "before_relaxation": {"source": "a calculated one from the Materials Project", "space_group": "C2/c", "cell": {"a": 10.259, "b": 5.086, "c": 7.169, "beta": 111.46}, "sites": [["Fe", "8f", 0.1328, 0.4962, 0.2259], ["Ti", "4a", 0, 0, 0], ["O", "4e", 0, 0.8093, 0.25], ["O", "8f", 0.0805, 0.3311, 0.4483], ["O", "8f", 0.1838, 0.1483, 0.1501]]}}, "notes_on_the_results": {"notes": ["Through its 6 O, Fe shares a face with 1 Fe, edges with 1 Fe and 2 Ti, and corners with 4 Fe (Fe–O–Fe 122 to 124°) and 3 Ti. Through its 6 O, Ti shares edges with 4 Fe, and corners with 6 Fe and 2 Ti (Ti–O–Ti 124°).", "Another structure of this formula, one from the Materials Project in space group Cmc2_1, lies 13 meV per atom below the crystal. That structure has a formation energy of −2.283 eV per atom and 11.4 Å³ per atom, and is listed with 16 atoms in its primitive cell. On its own mesh of k-points, that structure's gap is 2.7 eV in r²SCAN+U (a full calculation may find another magnetic order, and a gap that differs by about 1 eV).", "The TiO₂ in the mixture lies 8 meV per atom below its usual form, which is in space group P4_2/mnm (COD 9001681).", "The relaxed crystal is itself among the listed phases, one from the Materials Project, and the Materials Project or the COD lists a sample in its space group.", "Occupations of the d shells' natural orbitals, out of 1 for each spin, with U = 2.5 eV on Fe and 1.4 eV on Ti: Fe, majority 1.00 × 2, 0.99 × 3 and minority 0.26, 0.24, 0.13, 0.11, 0.09; Ti, 0.30, 0.29, 0.17, 0.16, 0.14 in both spins."]}, "run_times": {"relaxation_and_ground_state": ["r²SCAN+U single point, 8 runs (16 atoms): from 5 s (60 k-points, light settings) to 16 s (60 k-points, spin-polarised, light settings) on 4 vCPUs (AMD EPYC), summing to 87 s.", "r²SCAN+U single point, 9 runs (spin-polarised): from 7 s (16 atoms, 60 k-points, light settings) to 26 s (32 atoms, 120 k-points) on 16 vCPUs (AMD EPYC), summing to 1.9 min.", "r²SCAN+U relaxation, 2 runs (spin-polarised): 13 s (16 atoms, 60 k-points, 7 steps) and 23 s (32 atoms, 36 k-points, 6 steps) on 16 vCPUs (AMD EPYC).", "r²SCAN+U single point with band energies, 2 runs (32 atoms, 120 k-points, spin-polarised): 33 s (bands at 14 k-points) and 48 s (bands at 72 k-points) on 16 vCPUs (AMD EPYC).", "Together these used 67 vCPU-minutes."]}}